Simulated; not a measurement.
{"formula": "Mg2Ir3PtGe4", "space_group": "P-4m2", "property": "optical response and colour of a metal", "method": {"name": "r²SCAN", "program": "dft", "known_error": "In our tests on 21 metals, its reflectance near 633 nm missed the measured one by 4 percentage points in the median, but by 19 to 28 in copper, TiN and AuAl₂, and in an earlier test by 38 in VN."}, "notes": ["The spectrum is that of independent particles, without local fields or spin–orbit coupling. The free electrons' damping isn't calculated, but taken as 0.1 eV. The transitions between bands are smeared by 0.1 eV, and their lifetimes, which would smooth peaks and dips, are left out.", "A reflectance is a flat surface's at normal incidence, and the colour is that of its mirror reflection in daylight. They and ε are means over polarisations. The film is free-standing and has that mean ε, and the sunlight is AM1.5G. The sphere is far smaller than the wavelength, and a value for a range is a mean over photon energy. The dip is the lowest clear local minimum from 390 to 750 nm, and its place is only rough.", "The lowest plasmon is taken as the first energy at which ε₁ rises through zero with an ε₂ under 2, or under 5 if that zero is sharp. The strongest peak of energy loss can lie far higher. Over 8 eV ε₁ often grazes zero, so the plasmon can be many eV wide, and another zero could have counted. Its energy hasn't been tested against measurement."], "structure": {"cell": {"a": 3.977, "c": 10.776}, "sites": [["Mg", "2g", 0, 0.5, 0.2524], ["Pt", "1a", 0, 0, 0], ["Ir", "1b", 0.5, 0.5, 0], ["Ir", "2g", 0, 0.5, 0.6381], ["Ge", "1c", 0.5, 0.5, 0.5], ["Ge", "1d", 0, 0, 0.5], ["Ge", "2g", 0, 0.5, 0.8621]], "relaxed_in": "r²SCAN", "starting_structure": "a guess, made by putting other elements into a known structure and scaling its cell"}, "values": {"unscreened_plasma_energy_of_free_electrons_eV": 4.06, "least_unscreened_plasma_energy_over_polarisations_eV": 2.95, "polarisation_of_plasmon_and_onset": "across c", "lowest_plasmon_eV": 18.73, "interband_onset_eV": null, "reflectance_percent": {"450 nm": 54, "550 nm": 55, "633 nm": 52, "650 nm": 52}, "permittivity_at_633_nm": {"ε1": -0.25, "ε2": 20}, "dip_in_reflectance": {"wavelength_nm": 650, "reflectance_percent": 52}, "interband_ε2": {"0.5 eV": 62, "0.75 eV": 46, "1 eV": 35, "1.25 eV": 30, "1.5 eV": 24, "2 eV": 20, "3 eV": 10, "5 eV": 7.3}, "plasmonic_quality_−ε1/ε2_at_633_nm": 0.01, "colour_CIELAB": {"L*": 79, "a*": -4, "b*": 1, "C*": 4}, "sunlight_absorbed_by_an_opaque_piece_percent": 41, "daylight_through_a_10_nm_film_percent": 23, "width_of_hyperbolic_range_eV": 0.0, "absorption_of_a_small_sphere_in_water_um2_per_um3": {"400 to 700 nm": 17, "700 to 1350 nm": 6.0}, "mean_interband_ε2_from_800_to_2500_nm": 38}, "ground_state": {"method": "r²SCAN", "program": "dft", "energy_above_hull_meV_per_atom": 121, "magnetic_order": "none"}, "notes_on_the_results": {"notes": ["The free electrons' plasma energy is 4.06 eV (4.5 across c and 3.0 along c). The plasmon is given for light polarised across c, where the crystal conducts best. That polarisation's ε₁ first rises through zero at 1.82 eV, but with an ε₂ of 14 that is too damped to count as a plasmon. The lowest zero that is sharp, or has little loss, is the plasmon at 18.73 eV.", "Up to 8 eV, the mean ε₂ of the transitions between bands has a local peak of 8.9 at 6.8 eV. For light polarised across c, the ε₂ of the transitions between bands is already over 1 at 0.3 eV, the lowest energy that is looked at, so no onset is given. A clear window, in which it stays under 1 just above the plasmon, is looked for only where the plasmon lies under 5 eV.", "At 633 nm, by axis, ε is 2.0 + 14i across c and −4.7 + 33i along c. Depending on the polarisation, it reflects 46% across c and 64% along c, a contrast of 18 points.", "The absorption of a small sphere of it in water has no strong, clear peak between 0.5 and 5 eV, but rises to 50 μm² per μm³ by 5 eV. The sphere's plasmon needs ε₁ near −3.5 and a small ε₂.", "From 3.79 eV to 4.81 eV, ε₁ is negative for one polarisation and positive for another, and that is the widest of several such stretches. But to count as hyperbolic it has to be larger in size than ε₂ in both, and no such range is 0.05 eV wide. Within that stretch it comes nearest at 4.16 eV, where ε is 1.4 + 6.3i across c and −1.0 + 8.1i along c."]}, "run_times": {"this_property": ["r²SCAN single point with independent-particle optics (10 atoms, 384 k-points, 192-point k-mesh for the optics, 147 bands, k·p interpolation between the k-points): 98 s on 4 vCPUs (AMD EPYC)."]}}